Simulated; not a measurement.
{"formula": "Li2YNpTe4", "space_group": "P2/m", "property": "electric field gradients and quadrupole couplings", "method": {"name": "r²SCAN+rVV10", "program": "dft", "known_error": "In our tests on 74 crystals, none a known magnet or with a U, 83 quadrupole couplings lay typically 10% from the measured ones, but small ones can be far off, and in four salts with nearly degenerate d orbitals Fe's Mössbauer splittings were mostly 1.6 to 3 times too large."}, "notes": ["The gradients are for atoms at rest. Vzz is the tensor's principal value of largest size. A coupling is the size of eQVzz/h, for the isotope's tabulated quadrupole moment Q (Stone, IAEA, INDC(NDS)-0833, 2021). A site's number counts its element's sites in the structure's order.", "Spin–orbit coupling is left out, which can move the gradients at and beside Np and Te. In our tests it moved some heavy elements' by next to nothing, and Bi's in Bi₂Se₃ by over half.", "The gradients are those of the magnetic state, whose order, uneven filling of the orbitals or slight distortion can give a site a gradient or an asymmetry that the structure's symmetry forbids. Where it makes a site's atoms differ, the largest is given. An NQR line leaves out the hyperfine field of that order, which would split it.", "The remaining notes are on the crystal's structure and ground state.", "A partly filled 5f shell has several states in r²SCAN, and a calculation can end in one that is up to 0.1 eV per atom above the lowest, with another gap and another ranking of the magnetic orders.", "The ground state's moments on neptunium are the spins alone, without the orbital moments that spin–orbit coupling brings. The real moments on neptunium, and their order, may be quite different, or they may vanish.", "Spin–orbit coupling, which is left out, splits the 5f bands of neptunium, and may change the band gap markedly.", "With moments on an open 5f shell, the gap in r²SCAN+rVV10 was typically one to two thirds of HSE06's in our tests, both without spin–orbit coupling, which may narrow them.", "r²SCAN+rVV10 can choose the wrong magnetic order, or give one to a crystal that really has none."], "caution": "The crystal's structure or ground state is in some doubt; see the notes after the results.", "structure": {"cell": {"a": 7.468, "b": 4.38, "c": 7.582, "beta": 109.77}, "sites": [["Li", "1a", 0, 0, 0], ["Li", "1f", 0, 0.5, 0.5], ["Y", "1e", 0.5, 0.5, 0], ["Np", "1g", 0.5, 0, 0.5], ["Te", "2m", 0.2433, 0, 0.7534], ["Te", "2n", 0.2405, 0.5, 0.2413]], "relaxed_in": "r²SCAN+rVV10", "starting_structure": "a calculated one from the Alexandria database"}, "values": {"sites": {"Li1": {"Vzz_1e21_V_per_m2": 0.008, "asymmetry": 0.69, "Vzz_axis": "at 61° to its shortest bond (to Te)", "isotope": "7Li", "quadrupole_coupling_size_MHz": 0.0073, "highest_NQR_line_MHz": 0.0039}, "Li2": {"Vzz_1e21_V_per_m2": 0.008, "asymmetry": 0.22, "Vzz_axis": "at 55° to its shortest bond (to Te)", "isotope": "7Li", "quadrupole_coupling_size_MHz": 0.0074, "highest_NQR_line_MHz": 0.0037}, "Y": {"Vzz_1e21_V_per_m2": -0.49, "asymmetry": 0.05}, "Np": {"Vzz_1e21_V_per_m2": null}, "Te1": {"Vzz_1e21_V_per_m2": -4.32, "asymmetry": 0.52}, "Te2": {"Vzz_1e21_V_per_m2": 3.14, "asymmetry": 0.6}}}, "ground_state": {"method": "r²SCAN+rVV10", "program": "dft", "energy_above_hull_meV_per_atom": 11, "magnetic_order": "antiferromagnetic", "kind_of_order_is_decided_in_this_method": false}, "notes_on_the_results": {"notes": ["In 10²¹ V/m², Vzz comes out as −1.78 (asymmetry 0.42) at Np. That isn't given as a value, since the f shell may be partly filled, and this calculation can't be relied on for which of its orbitals are filled.", "The remaining notes are on the crystal's structure and ground state.", "Its orders lie further apart than couplings of spins could put them, mostly by their fillings of the 5f orbitals, so the order is in doubt."]}, "run_times": {"this_property": ["r²SCAN+rVV10 single point with electric field gradients (16 atoms, 100 k-points, spin-polarised): 55 s on 16 vCPUs (AMD EPYC)."]}}